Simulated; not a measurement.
{"formula": "Rb5KF5", "space_group": "C2/m", "property": "band gap", "method": {"name": "HSE06, without phonons or spin–orbit coupling", "program": "dft", "known_error": "In our tests HSE06 left no gap in two magnets that are measured to have one of about 1 eV or more."}, "notes": ["The calculation keeps the crystal's symmetry, so it could miss a gap that needs orbitals or charges to order, or atoms to pair.", "The remaining notes are on the crystal's structure and ground state.", "Without a U, r²SCAN+rVV10 can turn an insulating oxide or halide with moments into a metal.", "r²SCAN+rVV10 can give a metal moments that are too large, or that the real one lacks, and can choose the wrong order."], "caution": "The crystal's structure or ground state is in some doubt; see the notes after the results.", "values": {"band_gap_eV": 0.0}, "structure": {"cell": {"a": 12.618, "b": 5.606, "c": 7.991, "beta": 108.68}, "sites": [["Rb", "2a", 0, 0, 0], ["Rb", "4i", 0.322, 0, 0.1762], ["Rb", "4i", 0.3306, 0, 0.6522], ["K", "2c", 0, 0, 0.5], ["F", "2d", 0, 0.5, 0.5], ["F", "4i", 0.1564, 0, 0.3397], ["F", "4i", 0.1641, 0, 0.821]], "relaxed_in": "r²SCAN+rVV10", "starting_structure": "a calculated one from the Alexandria database"}, "ground_state": {"method": "r²SCAN+rVV10", "program": "dft", "energy_above_hull_meV_per_atom": 66, "band_gap_eV": 0.0, "magnetic_order": "ferromagnetic", "kind_of_order_is_decided_in_this_method": false}, "notes_on_the_results": {"notes": ["It isn't counted as a half-metal in HSE06: the majority spin has a gap of 1.46 eV, but the Fermi level lies at or beyond its lower edge.", "The remaining notes are on the crystal's structure and ground state.", "The magnetic order is undecided, since no order with opposed spins was tried.", "The ground state's Fermi level lies about 1.4 eV above a gap of about 4.5 eV, with 1 electron between them for every 11 atoms."]}, "run_times": {"this_property": ["HSE06 single point with band energies (11 atoms, 60 k-points, bands at 5 k-points, spin-polarised): 60 s on 16 vCPUs (Intel Xeon)."]}}